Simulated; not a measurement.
{"material": "amorphous SiO₂/largely crystalline HfO₂ with an oxide layer of 75% Zr and 25% Ti", "family": "dipole layers between amorphous silica and largely crystalline hafnia", "design": {"dopant": "Zr", "codopant": "Ti", "share": 25}, "added_cations_1e14_per_cm2": {"Ti": 1.81, "Zr": 5.44}, "method": "Learned potentials made this structure. NEP89 quenched the two films, and PET-MAD relaxed them, and then, with every mass set to 25 u, melted the middle of the stack at 5000 K, held it at 3200 K for 4.5 ps, cooled it to 1400 K in 9 ps and then to 100 K, and relaxed it. r²SCAN at 500 eV (PAW, Γ point, dipole correction) then relaxed it for up to 12 steps, towards 0.12 eV/Å. Atoms tagged 0 stayed where the potentials put them, and those tagged 2 moved as one body. The undoped stacks' and crystalline oxides' values were calculated beforehand in the DFT code, with the same PAW files. A threshold shift is the vacuum step of a blank, which is the same stack with a layer of HfO₂, less this stack's.", "check_against_measurements": "This method missed its check: for six elements, differences between mean shifts were 0.32 V off, where 0.25 was allowed and predicting no change gives 0.44. That supports a large change's direction, and not its size. The other quantities are unchecked. Measured with Ti alone, in other stacks: about +0.25 V for 1 nm of its oxide (Maeng et al., Applied Physics Letters 96, 082905, 2010). No measured shift was compared for Zr.", "limits": "There is no silicon channel, gate metal or fixed charge, and the layer was put at the interface by hand. The potentials have no explicit long-range electrostatics. PET-MAD's energies favour large dipoles more than r²SCAN's do, so it probably exaggerates differences between layers. The slab's free faces can set its gap. The melt's height is fixed by an assumed volume for each oxide, which the added thickness mostly repeats.", "note": "This is one small glass. Its step scatters from glass to glass by 0.6 to 1.2 V, depending on the layer, so only the mean of many is a prediction. A state's shares are as the DFT code divides it among the atoms, and another division would give other shares.", "zero_of_the_shifts": "The blank only adds HfO₂ to HfO₂, which should shift nothing, yet its vacuum step lies 0.26 ± 0.05 V from that of the stack with no layer, for an unknown cause. So the zero of these shifts is unsure by about that much, and those from the blank were mostly more negative than the measured ones. This layer's mean shift is negative from the blank and positive from the stack with no layer, so the calculation doesn't show which way it moves a threshold.", "threshold_shift_of_all_cells_V": {"mean": -0.047, "standard_error": 0.061, "cells": 127, "mean_from_the_stack_with_no_layer": 0.218}, "r2SCAN": {"vacuum_step_hafnia_less_silica_eV": -1.679, "slab_gap_eV": 3.49, "highest_filled_state_shares": {"Si": 0.0, "O": 0.96, "Hf": 0.04, "Zr": 0.0, "Ti": 0.0}, "lowest_empty_state_shares": {"Si": 0.0, "O": 0.19, "Hf": 0.03, "Zr": 0.02, "Ti": 0.76}, "threshold_shift_V": -0.342, "largest_force_left_eV_per_angstrom": 0.166, "dopants": {"Ti": {"effective_coordination_number": 4.4, "oxygen_bond_angstrom": 1.893, "share_of_its_oxygens_on_Si": 0.11, "share_of_its_oxygens_on_Hf": 0.56}, "Zr": {"effective_coordination_number": 4.95, "oxygen_bond_angstrom": 2.067, "share_of_its_oxygens_on_Si": 0.19, "share_of_its_oxygens_on_Hf": 0.62}}, "Si_O_Si_bridges": 44, "oxygens_on_one_Si": 8, "O_O_bonds": 0}, "structure_from_the_learned_potentials": {"cell_angstrom": [10.5, 10.5, 29.0], "elements": "Si O O Si O O Si O O O O O O O O O O O Si Si O Si O O O O Si Si O O Si O O Si Si O Si O Si Si O O O O Si Si O O O O O O O Si Si O O O Si Si Si O O Si O O O Si O O O Si O Hf Hf O Hf O O O Hf O O Hf O O O O O O Hf Hf Hf O O O O Hf O Hf Hf O O Hf Hf O O Hf O Hf Hf O Hf O Hf O Hf O O O O O Hf O O Hf O O O Hf O O O O O O O O O O O Hf O Hf O Zr O Ti Zr O Ti O O O O O Zr O O Zr O O Zr O Zr O O O", "tags": "110110010111001001101111011001000100010100000111100100100011011010001010111222122112212221121211222211121221122221121111221122121121211221221112111111111111111111111111", "positions_angstrom": [[3.322, 10.11, 11.142], [3.43, 6.749, 9.728], [6.627, 9.704, 5.372], [0.453, 0.583, 11.025], [7.391, 6.583, 12.4], [6.718, 4.893, 7.566], [4.509, 2.993, 8.279], [5.897, 2.863, 9.111], [7.6, 8.615, 7.664], [1.937, 0.139, 10.534], [4.806, 6.638, 11.919], [7.566, 9.75, 10.188], [5.556, 5.339, 5.229], [1.045, 4.351, 5.89], [4.295, 9.88, 9.854], [8.348, 3.036, 8.229], [1.243, 9.675, 5.503], [7.466, 4.402, 10.273], [0.683, 6.039, 11.182], [0.204, 8.68, 6.279], [3.142, 8.625, 11.761], [7.338, 10.016, 11.808], [2.854, 2.998, 13.344], [0.799, 7.377, 10.225], [4.457, 6.346, 7.348], [0.404, 0.961, 12.607], [3.348, 7.052, 11.329], [7.862, 9.688, 6.449], [9.864, 2.401, 6.192], [0.605, 4.674, 10.302], [4.021, 10.445, 8.389], [7.293, 3.114, 5.781], [2.915, 6.08, 5.256], [1.023, 3.17, 9.87], [3.371, 5.82, 8.411], [4.822, 3.277, 6.7], [7.117, 3.914, 8.81], [10.171, 9.804, 10.39], [1.555, 5.878, 6.145], [6.22, 7.372, 11.614], [3.652, 4.265, 8.828], [3.831, 10.454, 5.268], [1.917, 5.953, 7.726], [3.85, 1.557, 8.478], [6.113, 4.17, 6.227], [3.458, 2.508, 11.911], [6.475, 7.409, 9.982], [9.953, 5.964, 12.238], [4.711, 0.241, 16.535], [1.891, 1.73, 6.121], [5.171, 9.845, 7.407], [2.405, 2.842, 10.713], [8.015, 0.734, 6.937], [0.844, 2.901, 6.626], [8.539, 5.582, 12.977], [9.223, 9.119, 5.771], [2.683, 10.059, 7.553], [0.941, 3.118, 8.239], [10.389, 8.486, 9.445], [7.571, 8.395, 9.283], [2.395, 0.167, 6.066], [7.052, 1.117, 11.863], [2.135, 6.153, 11.956], [8.362, 2.306, 6.758], [3.801, 0.882, 12.043], [4.749, 7.971, 5.349], [0.517, 7.113, 5.888], [4.431, 6.442, 5.734], [9.0, 7.664, 9.459], [0.293, 8.938, 7.886], [0.003, 1.973, 10.295], [5.069, 9.499, 5.808], [10.296, 0.37, 20.129], [6.454, 2.161, 19.635], [9.093, 0.474, 18.363], [3.7, 9.124, 21.952], [4.818, 7.376, 22.241], [6.183, 0.373, 23.713], [2.395, 7.395, 19.741], [3.699, 5.629, 21.952], [4.815, 0.375, 22.238], [2.522, 5.632, 17.972], [7.767, 10.16, 17.077], [7.481, 9.118, 23.341], [3.7, 2.127, 21.95], [10.425, 7.337, 20.102], [8.951, 5.622, 21.953], [6.227, 2.119, 21.754], [8.625, 0.369, 23.763], [7.814, 5.274, 17.756], [8.284, 6.598, 16.284], [2.232, 9.123, 23.345], [1.115, 5.704, 19.618], [3.376, 3.876, 23.765], [0.01, 5.181, 17.763], [5.056, 3.784, 20.062], [8.625, 3.867, 23.762], [4.815, 3.877, 22.238], [8.63, 7.37, 23.769], [7.478, 2.118, 23.339], [3.813, 0.392, 18.394], [2.725, 2.074, 18.182], [0.232, 10.094, 15.08], [2.23, 2.125, 23.34], [3.783, 3.888, 18.385], [0.934, 3.875, 23.714], [8.952, 9.118, 21.952], [1.144, 9.086, 19.656], [7.614, 3.882, 19.886], [10.069, 7.37, 22.244], [10.065, 3.87, 22.239], [0.981, 9.114, 21.761], [7.48, 5.619, 23.341], [2.495, 9.162, 17.873], [6.539, 9.022, 19.724], [3.382, 7.377, 23.771], [1.27, 2.08, 19.665], [5.268, 8.967, 18.158], [8.449, 9.65, 12.95], [9.452, 8.164, 16.011], [6.228, 9.116, 21.757], [6.188, 7.37, 23.715], [8.521, 9.795, 14.951], [10.36, 2.126, 18.165], [6.184, 3.873, 23.713], [2.23, 5.625, 23.344], [5.101, 7.362, 20.11], [0.977, 2.119, 21.757], [7.816, 2.202, 17.895], [9.074, 3.802, 18.456], [6.228, 5.62, 21.756], [6.485, 10.187, 14.928], [0.978, 5.619, 21.759], [10.292, 3.941, 20.095], [4.075, 7.877, 16.206], [3.376, 0.376, 23.763], [8.95, 2.118, 21.949], [6.133, 8.924, 12.124], [0.938, 7.37, 23.72], [0.934, 0.375, 23.714], [5.06, 0.424, 20.028], [6.545, 5.688, 19.56], [7.578, 7.42, 19.383], [10.066, 0.369, 22.239], [2.319, 0.288, 19.877], [0.338, 1.626, 14.507], [5.249, 2.204, 17.998], [5.455, 8.964, 16.189], [0.939, 8.749, 16.306], [4.869, 3.275, 11.752], [3.474, 2.552, 15.008], [8.702, 5.796, 14.584], [1.313, 6.903, 15.666], [6.773, 7.676, 15.885], [2.312, 3.92, 19.808], [5.326, 2.436, 15.002], [6.81, 3.061, 11.663], [8.795, 1.294, 15.124], [2.219, 1.312, 15.324], [3.849, 7.322, 18.289], [7.606, 0.312, 19.737], [5.073, 5.606, 18.176], [1.372, 5.015, 16.196], [10.453, 9.433, 18.012], [6.472, 1.35, 16.179], [3.192, 3.933, 16.226], [0.485, 3.568, 15.168], [8.033, 4.041, 12.859]]}, "structure_after_r2SCAN": {"cell_angstrom": [10.5, 10.5, 29.0], "elements": "Si O O Si O O Si O O O O O O O O O O O Si Si O Si O O O O Si Si O O Si O O Si Si O Si O Si Si O O O O Si Si O O O O O O O Si Si O O O Si Si Si O O Si O O O Si O O O Si O Hf Hf O Hf O O O Hf O O Hf O O O O O O Hf Hf Hf O O O O Hf O Hf Hf O O Hf Hf O O Hf O Hf Hf O Hf O Hf O Hf O O O O O Hf O O Hf O O O Hf O O O O O O O O O O O Hf O Hf O Zr O Ti Zr O Ti O O O O O Zr O O Zr O O Zr O Zr O O O", "tags": "110110010111001001101111011001000100010100000111100100100011011010001010111222122112212221121211222211121221122221121111221122121121211221221112111111111111111111111111", "positions_angstrom": [[3.22, 10.049, 11.075], [3.4, 6.749, 9.725], [6.627, 9.704, 5.372], [0.365, 0.572, 10.88], [7.326, 6.622, 12.368], [6.718, 4.893, 7.566], [4.509, 2.993, 8.279], [5.899, 2.857, 9.103], [7.6, 8.615, 7.664], [1.856, 0.095, 10.433], [4.736, 6.652, 11.927], [7.433, 9.781, 10.061], [5.556, 5.339, 5.229], [1.045, 4.351, 5.89], [4.24, 9.816, 9.833], [8.348, 3.036, 8.229], [1.243, 9.675, 5.503], [7.414, 4.419, 10.282], [0.597, 6.007, 11.15], [0.204, 8.68, 6.279], [3.014, 8.591, 11.742], [7.213, 10.06, 11.658], [2.733, 2.747, 13.312], [0.735, 7.342, 10.2], [4.457, 6.346, 7.348], [0.331, 1.082, 12.412], [3.272, 7.019, 11.321], [7.862, 9.688, 6.449], [9.864, 2.401, 6.192], [0.486, 4.638, 10.289], [4.021, 10.445, 8.389], [7.293, 3.114, 5.781], [2.915, 6.08, 5.256], [0.91, 3.146, 9.843], [3.371, 5.82, 8.411], [4.822, 3.277, 6.7], [7.117, 3.914, 8.81], [10.077, 9.774, 10.327], [1.555, 5.878, 6.145], [6.144, 7.386, 11.585], [3.652, 4.265, 8.828], [3.831, 10.454, 5.268], [1.917, 5.953, 7.726], [3.85, 1.557, 8.478], [6.113, 4.17, 6.227], [3.345, 2.424, 11.835], [6.403, 7.399, 9.957], [9.87, 5.945, 12.204], [4.582, 0.48, 15.812], [1.891, 1.73, 6.121], [5.171, 9.845, 7.407], [2.271, 2.789, 10.684], [8.015, 0.734, 6.937], [0.844, 2.901, 6.626], [8.452, 5.601, 12.963], [9.223, 9.119, 5.771], [2.683, 10.059, 7.553], [0.941, 3.118, 8.239], [10.329, 8.449, 9.414], [7.508, 8.372, 9.256], [2.395, 0.167, 6.066], [6.933, 1.16, 11.762], [2.063, 6.09, 11.911], [8.362, 2.306, 6.758], [3.727, 0.812, 11.965], [4.749, 7.971, 5.349], [0.517, 7.113, 5.888], [4.431, 6.442, 5.734], [8.932, 7.641, 9.466], [0.293, 8.938, 7.886], [-0.123, 1.924, 10.122], [5.069, 9.499, 5.808], [10.41, 0.527, 19.454], [6.582, 2.278, 19.028], [9.16, 0.628, 17.707], [3.828, 9.259, 21.282], [4.946, 7.511, 21.571], [6.31, 0.508, 23.043], [2.488, 7.506, 19.124], [3.827, 5.764, 21.282], [4.943, 0.51, 21.568], [2.557, 5.747, 17.321], [7.496, 10.089, 16.959], [7.609, 9.253, 22.671], [3.828, 2.262, 21.28], [10.487, 7.493, 19.41], [9.078, 5.757, 21.282], [6.355, 2.254, 21.084], [8.753, 0.504, 23.093], [7.714, 5.19, 17.194], [8.253, 6.855, 16.185], [2.36, 9.258, 22.675], [1.191, 5.839, 18.966], [3.504, 4.012, 23.094], [-0.009, 5.4, 17.181], [5.193, 3.965, 19.396], [8.753, 4.002, 23.092], [4.943, 4.012, 21.568], [8.758, 7.506, 23.099], [7.606, 2.253, 22.669], [3.864, 0.453, 17.809], [2.836, 2.176, 17.606], [0.148, 9.958, 14.364], [2.358, 2.26, 22.67], [3.838, 4.016, 17.764], [1.062, 4.01, 23.044], [9.08, 9.253, 21.282], [1.212, 9.215, 18.981], [7.75, 3.984, 19.352], [10.197, 7.505, 21.574], [10.193, 4.005, 21.569], [1.109, 9.248, 21.091], [7.608, 5.754, 22.671], [2.569, 9.212, 17.252], [6.697, 9.254, 18.896], [3.51, 7.512, 23.101], [1.352, 2.2, 19.015], [5.183, 9.184, 17.555], [8.434, 9.661, 12.657], [9.617, 8.17, 15.731], [6.356, 9.252, 21.087], [6.316, 7.506, 23.045], [8.537, 9.652, 14.613], [10.446, 2.288, 17.531], [6.312, 4.008, 23.043], [2.358, 5.76, 22.674], [5.281, 7.488, 19.41], [1.105, 2.254, 21.086], [7.88, 2.335, 17.336], [9.153, 3.924, 17.862], [6.356, 5.755, 21.086], [6.61, 10.448, 14.5], [1.106, 5.754, 21.089], [10.42, 4.072, 19.454], [4.274, 7.985, 15.583], [3.504, 0.511, 23.093], [9.077, 2.253, 21.279], [6.038, 8.957, 12.056], [1.066, 7.505, 23.05], [1.062, 0.51, 23.044], [5.207, 0.531, 19.367], [6.559, 5.741, 18.898], [7.577, 7.52, 18.278], [10.194, 0.504, 21.569], [2.424, 0.382, 19.255], [0.362, 1.624, 14.315], [5.336, 2.3, 17.386], [5.54, 9.194, 15.627], [1.069, 8.865, 15.648], [4.691, 3.278, 11.643], [3.53, 2.259, 14.887], [8.668, 5.869, 14.539], [1.444, 6.994, 15.054], [7.024, 8.061, 15.244], [2.406, 4.057, 19.179], [5.393, 2.593, 14.494], [6.649, 3.109, 11.653], [8.933, 1.103, 15.27], [2.072, 1.083, 15.203], [3.915, 7.438, 17.661], [7.788, 0.512, 19.261], [5.094, 5.716, 17.503], [1.375, 5.119, 15.598], [10.595, 9.723, 17.33], [6.546, 1.58, 15.682], [3.164, 3.884, 15.715], [0.37, 3.604, 14.803], [7.884, 4.071, 12.87]]}, "run_times": ["melt and quench of 2 cells with the learned potential PET-MAD, 64 runs (168 atoms): 2,771 to 4,837 s each on 4 vCPUs (AMD EPYC, Intel Xeon).", "r²SCAN relaxation, 128 runs (168 atoms): 106 to 725 s each on 16 vCPUs (AMD EPYC, Intel Xeon).", "HSE06 single point, 4 runs (168 atoms): 511 to 561 s each on 16 vCPUs (AMD EPYC)."]}